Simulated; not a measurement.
{"formula": "C13H11ClN2O7", "space_group": "P-1", "property": "relaxed structure and formation energy", "method": {"name": "r²SCAN+rVV10", "program": "dft", "known_error": "On molecular and organic crystals with hydrogen in our tests, none with a Hubbard U, it put 14 formation energies 0.1 eV per atom below their measured enthalpies, and made volumes 5% too small, on average. Its competing phases and elements may have used any of our builds. Put on one zero, their energies agreed within 0.13 meV per atom in nine of ten, but about one magnetic run in fifty ended in another state."}, "notes": ["A learned potential took the relaxation's first steps, and DFT finished it. No distortion of lower symmetry was looked for, except any that an order of spins or orbitals brings, so the crystal may be unstable against one.", "The hull is built from a list of measured and predicted phases of these elements, in the same method. Most of those were relaxed by a learned potential and then loosely by DFT, which in a few left the potential's cell as it was.", "The formation energy leaves out zero-point energy, which matters with so much hydrogen.", "The cohesive energy is relative to free atoms, and not to free molecules.", "An organic compound can lie far above the hull and still keep, since its bonds change only over high barriers.", "The groups are judged by their atoms' distances, and leave out bonds to metals.", "A label such as C1 counts that element's sites, in the structure's order.", "The formation energy is relative to graphite, H₂ molecules, O₂ molecules, N₂ molecules and Cl₂ molecules.", "Our list of phases has no other structure of this formula, so none was compared.", "In a crystal of molecules, the gap in r²SCAN+rVV10 was typically 35 to 45% narrower than by G₀W₀ in our tests."], "values": {"formation_energy_eV_per_atom": -0.121, "energy_above_hull_meV_per_atom": 565, "cohesive_energy_eV_per_atom": 4.73, "band_gap_eV": 2.67, "gap_is_direct": false, "least_direct_gap_eV": 2.7, "density_g_per_cm3": 1.65, "volume_Å3_per_atom": 10.14, "magnetic_order": "none", "covalent_groups_of_non_metals_per_formula_unit": {"C13H11N2O3": 1, "ClO4": 1}, "dimensions_of_bonding": 0, "is_polar": false, "nearest_neighbours_Å": {"C–H": 1.08, "C–O": 1.22, "O–N": 1.22, "C–N": 1.35, "C–C": 1.38, "O–Cl": 1.45}, "neighbours": {"C1, C2, C5, C8, C12 and C13": "1 H at 1.08 Å and 2 C at 1.38 to 1.40 Å (C–C–C 118 to 120°)", "C3": "1 O at 1.22 Å and 2 C at 1.48 and 1.50 Å", "C4 and C9": "1 H at 1.08 Å, 1 N at 1.35 Å and 1 C at 1.38 Å (N–C–C 120°)", "C6 and C7": "3 C at 1.39 to 1.50 Å", "C10": "3 H at 1.09 Å and 1 N at 1.47 Å", "C11": "2 C at 1.39 Å and 1 N at 1.46 Å", "H1, H2, H3, H4, H5, H6, H7, H8, H9, H10 and H11": "1 C at 1.08 to 1.09 Å", "O1": "1 C at 1.22 Å", "O2, O4, O5 and O6": "1 Cl at 1.45 Å", "O3 and O7": "1 N at 1.22 to 1.23 Å", "N1": "3 C (2 at 1.35 and 1 at 1.47 Å)", "N2": "2 O at 1.22 and 1.23 Å (124° apart) and 1 C at 1.46 Å", "Cl": "4 O at 1.45 Å"}, "lowest_mixture_of_other_formulas": [{"formula": "C", "share_of_atoms": 0.309}, {"formula": "NH4HCO3", "space_group": "Pccn", "share_of_atoms": 0.294, "formation_energy_eV_per_atom": -0.965, "structure_is_from": "the Materials Project"}, {"formula": "NH4Cl", "space_group": "P-43m", "share_of_atoms": 0.176, "formation_energy_eV_per_atom": -0.706, "structure_is_from": "the Materials Project"}, {"formula": "CO2", "space_group": "Pa-3", "share_of_atoms": 0.132, "formation_energy_eV_per_atom": -1.384, "structure_is_from": "the Materials Project"}, {"formula": "H2O", "space_group": "R-3", "share_of_atoms": 0.088, "formation_energy_eV_per_atom": -1.067, "structure_is_from": "the Materials Project"}], "energy_above_that_mixture_meV_per_atom": 565}, "structure": {"cell": {"a": 7.755, "b": 7.858, "c": 12.554, "alpha": 105.5, "beta": 105.53, "gamma": 98.63}, "sites": [["C", "2i", 0.1191, 0.331, 0.3982], ["C", "2i", 0.1349, 0.7164, 0.2089], ["C", "2i", 0.1493, 0.4045, 0.2244], ["C", "2i", 0.1633, 0.8443, 0.1548], ["C", "2i", 0.1607, 0.369, 0.5175], ["C", "2i", 0.178, 0.5499, 0.1702], ["C", "2i", 0.1994, 0.4547, 0.353], ["C", "2i", 0.2433, 0.5145, 0.0756], ["C", "2i", 0.2731, 0.6481, 0.0261], ["C", "2i", 0.2759, 0.9538, 0.0165], ["C", "2i", 0.2883, 0.5298, 0.5896], ["C", "2i", 0.3266, 0.6162, 0.428], ["C", "2i", 0.3741, 0.6534, 0.5479], ["H", "2i", 0.0214, 0.2065, 0.3393], ["H", "2i", 0.0751, 0.7475, 0.2782], ["H", "2i", 0.0998, 0.2754, 0.5544], ["H", "2i", 0.1316, 0.9761, 0.1795], ["H", "2i", 0.1717, 0.032, 0.0159], ["H", "2i", 0.2748, 0.3856, 0.0415], ["H", "2i", 0.2756, 0.8925, 0.928], ["H", "2i", 0.3255, 0.6296, 0.9532], ["H", "2i", 0.3929, 0.7101, 0.3935], ["H", "2i", 0.4102, 0.0418, 0.0721], ["H", "2i", 0.4721, 0.7765, 0.6086], ["O", "2i", 0.0849, 0.2471, 0.1605], ["O", "2i", 0.105, 0.0769, 0.6693], ["O", "2i", 0.2099, 0.5237, 0.7528], ["O", "2i", 0.2963, 0.2264, 0.8658], ["O", "2i", 0.336, 0.9467, 0.7586], ["O", "2i", 0.4195, 0.2121, 0.7108], ["O", "2i", 0.4913, 0.6522, 0.7774], ["N", "2i", 0.2344, 0.8097, 0.0666], ["N", "2i", 0.3334, 0.5714, 0.7156], ["Cl", "2i", 0.2892, 0.1161, 0.7511]], "relaxed_in": "r²SCAN+rVV10", "before_relaxation": {"source": "a measured one from the Crystallography Open Database", "space_group": "P-1", "cell": {"a": 7.924, "b": 7.98, "c": 12.635, "alpha": 105.98, "beta": 104.12, "gamma": 99.14}, "sites": [["C", "2i", 0.1213, 0.3317, 0.403], ["C", "2i", 0.1332, 0.7053, 0.2108], ["C", "2i", 0.1514, 0.3987, 0.2279], ["C", "2i", 0.1612, 0.8307, 0.1565], ["C", "2i", 0.1632, 0.3734, 0.522], ["C", "2i", 0.1771, 0.5418, 0.1727], ["C", "2i", 0.2003, 0.4512, 0.356], ["C", "2i", 0.242, 0.5056, 0.0781], ["C", "2i", 0.2707, 0.6368, 0.0279], ["C", "2i", 0.2738, 0.9387, 0.018], ["C", "2i", 0.2877, 0.5328, 0.5907], ["C", "2i", 0.3255, 0.6111, 0.4278], ["C", "2i", 0.3718, 0.6521, 0.5471], ["H", "2i", 0.0389, 0.222, 0.3535], ["H", "2i", 0.0845, 0.7303, 0.2735], ["H", "2i", 0.1083, 0.2951, 0.5553], ["H", "2i", 0.1305, 0.9423, 0.1815], ["H", "2i", 0.1777, 0.0026, 0.0122], ["H", "2i", 0.2664, 0.3921, 0.0483], ["H", "2i", 0.2839, 0.8847, 0.9408], ["H", "2i", 0.3181, 0.6145, 0.9646], ["H", "2i", 0.3786, 0.6914, 0.3952], ["H", "2i", 0.3875, 0.0235, 0.0676], ["H", "2i", 0.4585, 0.7587, 0.5973], ["O", "2i", 0.0918, 0.2425, 0.1659], ["O", "2i", 0.1164, 0.0827, 0.6794], ["O", "2i", 0.2108, 0.5365, 0.756], ["O", "2i", 0.3053, 0.2291, 0.8702], ["O", "2i", 0.3389, 0.9543, 0.762], ["O", "2i", 0.419, 0.2142, 0.7142], ["O", "2i", 0.4869, 0.6555, 0.7755], ["N", "2i", 0.2317, 0.796, 0.0681], ["N", "2i", 0.332, 0.578, 0.7164], ["Cl", "2i", 0.295, 0.1198, 0.7563]]}}, "measured": ["Measured at 153 K: a = 7.924 Å, b = 7.980 Å, c = 12.635 Å, α = 105.98°, β = 104.12° and γ = 99.14° (Gruber et al., Acta Crystallographica E, 2011; COD 2231556). The relaxed volume is 4.5% smaller. In the measured cell, the relaxed fractional coordinates put every atom but H within 0.13 Å of its measured place, and every H within 0.28 Å. A measured place of H is often rough, above all where it was found with X-rays, which hardly see H and put it too near the atom that it is bonded to."], "notes_on_the_results": {"notes": ["The strongest bonds, judged by their lengths, form separate C₁₃H₁₁O₃N₂ and ClO₄ groups, and the shortest contact between those is H–O at 2.21 Å. Between atoms other than H it is O–O at 2.80 Å.", "No moments survive from a start with parallel spins.", "The band gap is indirect, from the zone-boundary point k = (0, 0.5, −0.5) to the zone-boundary point k = (0, 0, 0.5). The least direct gap lies at a point near k = (0.09, −0.35, 0.22). Here k is in the reciprocal axes of the conventional cell."]}, "run_times": {"relaxation_and_ground_state": ["The learned potential PET-MAD, first guess at the structure, which DFT may not use (68 atoms): 24 s on 4 vCPUs (Intel Xeon).", "r²SCAN+rVV10 single point (68 atoms, 18 k-points, spin-polarised): 17 s on 16 vCPUs (AMD EPYC).", "r²SCAN+rVV10 relaxation, 2 runs (68 atoms): 33 s (72 k-points, 2 steps) and 50 s (18 k-points, 12 steps) on 16 vCPUs (AMD EPYC).", "r²SCAN+rVV10 single point with band energies, 2 runs (68 atoms, 18 k-points): 20 s (bands at 45 k-points) and 39 s (bands at 81 k-points) on 16 vCPUs (AMD EPYC).", "Together these used 44 vCPU-minutes."]}}